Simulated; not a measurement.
{"formula": "ZnIn2Se2S2", "space_group": "P1", "property": "lattice thermal conductivity", "of": {"temperature_K": 300}, "method": {"name": "the phonons' Boltzmann equation with three-phonon, four-phonon and isotope scattering, and wave-like tunnelling between branches, on forces from r²SCAN+rVV10", "program": "The DFT code, phono3py 4.13 and FourPhonon 1.3, with our own scripts for the force constants", "known_error": "In our test of r²SCAN near 300 K on 44 crystals that are bonded in three dimensions, it lay typically 13% above single crystals' measured values and 50% above polycrystals', and one in ten was off by a factor of 2."}, "notes": ["Se and S are ordered here on sites with like surroundings, over which a real sample may mix them at random. The conductivity is the ordered model's. Scattering by disorder is left out, so the disordered alloy's may be several times lower, above all where it mixes unlike masses.", "The conductivity is a mean over directions, for the perfect lattice as it is at 0 K, whether or not that survives to this temperature.", "The force constants were fitted to the forces in 296 randomly displaced supercells, with Born charges found by perturbation theory with r²SCAN.", "The strongest bonds set the cubic forces' share, which says little of a loosely held atom.", "The carriers' medians are weighted by the heat that each mode carries, and that of the free path needn't be the product of the other two. These medians follow whichever modes still carry the heat, so more scattering can raise them.", "Branches are counted from the lowest at each wavevector.", "The phonons' mesh has 1,521 wavevectors, and a listed mode's share of the heat is that of all its equivalent wavevectors together. The modes nearest Γ also stand for the longer waves that the mesh misses, so their shares, and those of the lowest frequencies, depend on the mesh.", "Tunnelling between branches is in the conductivity, and is left out of the shares of the heat and of the medians.", "The grains' walls are taken to scatter every phonon. The values by axis within one grain include tunnelling.", "An element's sites are numbered in the order in which the structure lists them.", "Wavevectors q are in the reciprocal axes of the conventional cell.", "The remaining notes are on the crystal's structure and ground state.", "The gap in r²SCAN+rVV10 is typically 20 to 30% too narrow, by our tests."], "structure": {"cell": {"a": 5.554, "b": 5.603, "c": 6.878, "alpha": 113.34, "beta": 113.83, "gamma": 89.97}, "sites": [["Zn", "1a", 0, 0, 0], ["In", "1a", 0.5019, 0.4864, 0.0034], ["In", "1a", 0.7421, 0.2404, 0.5018], ["Se", "1a", 0.1322, 0.6447, 0.7328], ["Se", "1a", 0.9236, 0.8591, 0.2698], ["S", "1a", 0.3499, 0.3689, 0.2528], ["S", "1a", 0.6189, 0.0925, 0.7507]], "relaxed_in": "r²SCAN+rVV10", "starting_structure": "a calculated one from the Open Quantum Materials Database"}, "values": {"conductivity_W_per_m_K": 6.0, "conductivity_by_axis_W_per_m_K": {"a": 5.1, "b": 5.9, "c": 6.7}, "principal_conductivities_W_per_m_K": [5.1, 5.8, 7.0], "isotopically_pure_conductivity_W_per_m_K": 6.1, "conductivity_in_100_nm_grains_W_per_m_K": 3.1, "conductivity_by_axis_within_one_100_nm_grain_W_per_m_K": {"a": 2.8, "b": 3.1, "c": 3.4}, "frequency_below_which_heat_is_carried_in_100_nm_grains_cm-1": {"50%": 43, "90%": 75}, "percent_of_heat_by_the_lowest_three_branches_in_100_nm_grains": 82, "lattice_thermal_diffusivity_mm2_per_s": 3.9, "isochoric_heat_capacity_MJ_per_m3_K": 1.53, "heat_carriers": {"median_free_path_nm": 94, "median_speed_km_per_s": 2.0, "median_lifetime_ps": 40, "percent_of_heat_capacity_that_carries_half_the_heat": 1.1}, "frequency_below_which_heat_is_carried_cm-1": {"50%": 35, "90%": 63}, "percent_of_heat_by_frequency_cm-1": {"0 to 10": 4, "10 to 20": 16, "20 to 30": 19, "30 to 40": 20, "40 to 50": 20, "50 to 60": 9, "60 to 70": 4, "70 to 80": 3, "over 80": 4}, "percent_of_heat_by_branch": {"1": 33, "2": 29, "3": 28, "4": 3, "5": 3, "6": 1, "7 to 21": 3}, "modes_that_carry_the_most_heat": [{"branch": 3, "at": "q = (0, 1/13, 0)", "equivalent_wavevectors": 2, "frequency_cm-1": 18, "speed_km_per_s": 3.5, "lifetime_ps": 170, "percent_of_heat": 1.8}, {"branch": 3, "at": "q = (1/13, 0, −1/13)", "equivalent_wavevectors": 2, "frequency_cm-1": 18, "speed_km_per_s": 3.5, "lifetime_ps": 150, "percent_of_heat": 1.6}, {"branch": 1, "at": "q = (0, 1/13, 0)", "equivalent_wavevectors": 2, "frequency_cm-1": 10, "speed_km_per_s": 2.5, "lifetime_ps": 270, "percent_of_heat": 1.5}, {"branch": 3, "at": "q = (1/13, 0, 4/117)", "equivalent_wavevectors": 2, "frequency_cm-1": 23, "speed_km_per_s": 3.6, "lifetime_ps": 110, "percent_of_heat": 1.4}, {"branch": 3, "at": "q = (0, 0, 1/9)", "equivalent_wavevectors": 2, "frequency_cm-1": 23, "speed_km_per_s": 3.5, "lifetime_ps": 100, "percent_of_heat": 1.2}, {"branch": 1, "at": "q = (1/13, 0, −1/13)", "equivalent_wavevectors": 2, "frequency_cm-1": 8, "speed_km_per_s": 2.0, "lifetime_ps": 310, "percent_of_heat": 1.1}, {"branch": 3, "at": "q = (1/13, 1/13, −1/13)", "equivalent_wavevectors": 2, "frequency_cm-1": 26, "speed_km_per_s": 3.8, "lifetime_ps": 84, "percent_of_heat": 1.0}, {"branch": 1, "at": "q = (0, 0, 1/9)", "equivalent_wavevectors": 2, "frequency_cm-1": 14, "speed_km_per_s": 2.2, "lifetime_ps": 200, "percent_of_heat": 1.0}], "heat_capacity_weighted_anharmonic_linewidth_percent_of_frequency": 1.3, "cubic_forces_at_classical_thermal_displacements_percent_of_harmonic": 19, "four_phonon_percent_of_heat_carrying_phonons_scattering": 9, "tunnelling_percent_of_conductivity": 1}, "ground_state": {"method": "r²SCAN+rVV10", "program": "dft", "energy_above_hull_meV_per_atom": 18, "magnetic_order": "none"}, "notes_on_the_results": {"notes": ["The direction of the lowest principal value lies 2° from a.", "The conductivity would be 11% higher without four-phonon scattering, and unchanged in the relaxation-time approximation.", "Our own correction for the longest sound waves, which phono3py's mesh samples poorly, gives 10% of the conductivity.", "By the fitted force constants, the lowest optical mode at Γ is 73 cm⁻¹, with 53% of its kinetic energy on In (29% on In2 and 23% on In1), 30% on Se (19% on Se1 and 11% on Se2) and 10% on Zn; and the lowest mode of the waves that double the cell, at q = (1/2, 1/2, 1/2), is 36 cm⁻¹, with 55% of its kinetic energy on In (36% on In2 and 19% on In1) and 27% on Se (19% on Se2). Under 40 cm⁻¹ the fit can be off by tens of cm⁻¹, and can hide a weak instability. A mode can be low because its atoms are heavy, so these shares needn't show which atom is held most loosely.", "A separate calculation of its harmonic spectrum, by frozen waves, found no imaginary mode at its own wavevectors."]}, "run_times": {"this_property": ["Drawing of randomly displaced supercells: 2 s on 4 vCPUs (Intel Xeon).", "r²SCAN+rVV10 single point, 186 runs: from 5 s (35 atoms, 9 k-points) to 39 s (35 atoms, 12 k-points) on 16 vCPUs, summing to 34 min.", "r²SCAN+rVV10 single point, 114 runs: from 17 s (21 atoms, 9 k-points) to 59 s (28 atoms, 9 k-points) on 4 vCPUs (Intel Xeon), summing to 57 min.", "r²SCAN DFPT permittivity and Born charges with their ground state (7 atoms, 96 k-points, 294-point k-mesh for the density and further k-points of its own for the field's response): 67 s on 16 vCPUs (AMD EPYC).", "phono3py and FourPhonon, phonon Boltzmann transport with three-phonon scattering and randomly sampled four-phonon processes, after a fit of force constants to given forces (7 atoms, 1,521 three-phonon q-points): 11 min on 16 vCPUs (Intel Xeon).", "Together these used 16 vCPU-hours."]}}